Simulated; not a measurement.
{"formula": "VBO3", "space_group": "R-3c", "property": "relaxed structure and ground state", "method": {"name": "r²SCAN+D4", "program": "dft", "in_general": "The crystal is relaxed with density functional theory in a plane-wave PAW code, using r²SCAN+D4, with spin. That is r²SCAN, a meta-GGA functional, with the D4 correction for dispersion forces. DFT starts from a learned potential's guess (PET-MAD or PET-OMat) where that lies near the starting structure, and from the starting structure too where the guess goes far. A few collinear magnetic orders are tried wherever a moment survives, and the relaxation keeps the starting symmetry unless such an order lowers it. All this is at 0 K, for perfectly ordered crystals, without zero-point energy, spin–orbit coupling or a Hubbard U. D4 adds an attraction between pairs of atoms, whose strength goes by their elements, their numbers of neighbours and their estimated charges, and a term for triples. For many elements the pairs' strength can change abruptly with the number of neighbours, which put steps of up to 40 meV per atom in the energies of their measured crystals as we scaled the cells. Such steps turned up with Be, Na, Mg, K, Ca, Cr, Mn, Fe, Co, Ni, Rb, Sr, Tc, Ru, Pd, In, Sn, Cs, Ba, Eu, Re, Os, Tl and Pb, though seldom with some of them. Smaller ones, of up to about 7 meV per atom, also turned up with some of the other elements, most often Mo and W."}, "values": {"volume_Å3_per_atom": 8.88, "density_g_per_cm3": 4.1, "formation_energy_eV_per_atom": -2.677, "band_gap_eV": 0.35, "least_direct_gap_eV": 0.41, "magnetic_order": "ferromagnetic", "net_spin_moment_μB_per_formula_unit": 2.0, "largest_atomic_spin_moment_μB": 1.59}, "structure": {"cell": {"a": 4.612, "c": 14.468}, "sites": [["V", "6b", 0, 0, 0], ["B", "6a", 0, 0, 0.25], ["O", "18e", 0.2985, 0, 0.25]], "relaxed_in": "r²SCAN+D4", "starting_structure": "a measured one from the Crystallography Open Database", "before_relaxation": {"space_group": "R-3c", "cell": {"a": 4.62, "c": 14.509}, "sites": [["V", "6b", 0, 0, 0], ["B", "6a", 0, 0, 0.25], ["O", "18e", 0.3003, 0, 0.25]]}}, "measured": ["Measured at an unlisted temperature: a = 4.620 Å and c = 14.509 Å (Huppertz and Haberer, Zeitschrift für Naturforschung B 63, 713, 2008; COD 7209472). That crystal was made under high pressure. The relaxed volume is 0.6% smaller. In the measured cell, the relaxed fractional coordinates put every atom within 0.01 Å of its measured place."], "notes_on_the_results": {"notes": ["Relaxed VBO₃: space group R-3c, 10 atoms in the primitive cell, 8.88 Å³ per atom, 4.10 g/cm³", "Neighbours: V has 6 O at 2.02 Å [VO₆ octahedron]. B has 3 O at 1.38 Å. O has 1 B at 1.38 Å and 2 V at 2.02 Å. The shortest V–V distance is 3.59 Å.", "Formation energy: −2.677 eV per atom, from bcc V (space group Im-3m), α-rhombohedral B (space group R-3m) and O₂ molecules.", "Magnetism: ferromagnetic, with a net moment of 2.00 μB per formula unit (μ₀M = 0.525 T). The moments within atomic spheres, whose radii are about 0.4 of each atom's shortest bond and so grow with it, are V 1.59 μB.", "This is the lowest state found from eight collinear starts. On the structure relaxed from parallel spins, rougher runs with fewer k-points give the states these energies in meV per V, by the share of V–V pairs that are opposed: parallel, 0; 1/6 at 3.59 Å and 1/3 at 4.61 Å, +5.6; 1/3 at 3.59 Å and 2/3 at 4.61 Å, +11.3; half at 3.59 Å and 2/3 at 4.61 Å, +15.3; all at 3.59 Å and none at 4.61 Å, +35. With each relaxed and with the full k-points, the best other state of short period lies 11.1 meV per V higher. An order that turns over less often, as with two layers up and two down, or unevenly, as with one spin in four, lies closer to parallel spins, at +5.6 meV per V with the full k-points, but isn't counted as the best other state. The list leaves out further states, from +16.9 up.", "Band gap (r²SCAN+D4): 0.35 eV, indirect, from a point near k = (0, 0.24, 0.66) to Γ. Both edges belong to the majority spin. The least direct gap within one spin is 0.41 eV, at Γ. Here k is in the reciprocal axes of the conventional cell."]}, "run_times": {"this_calculation": ["The learned potential PET-OMat, first guess at the structure, which DFT may not use (10 atoms): 8 s on 4 vCPUs (AMD EPYC).", "r²SCAN+D4 single point, 9 runs: from 4 s (10 atoms, 196 k-points, light settings) to 29 s (10 atoms, 8×8×8 k-mesh, spin-polarised) on 4 vCPUs, summing to 81 s.", "r²SCAN+D4 single point, 6 runs (spin-polarised): from 5 s (20 atoms, 100 k-points, light settings) to 31 s (40 atoms, 64 k-points, light settings) on 16 vCPUs, summing to 1.7 min.", "r²SCAN+D4 relaxation, 2 runs (spin-polarised): 5 s (10 atoms, 200 k-points, 6 steps) and 22 s (20 atoms, 256 k-points, 5 steps) on 16 vCPUs.", "r²SCAN+D4 single point with band energies (10 atoms, 8×8×8 k-mesh, bands at 166 k-points, spin-polarised): 8 s on 16 vCPUs (AMD EPYC).", "r²SCAN+D4 single point with band energies, 2 runs (10 atoms, 8×8×8 k-mesh, spin-polarised): 10 s (bands at 22 k-points) and 13 s (bands at 19 k-points) on 4 vCPUs.", "Together these used 44 vCPU-minutes."]}}